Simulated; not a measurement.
{"material": "amorphous Zr₀.₉P₀.₁O₂.₀₅ on Si", "family": "amorphous insulators on silicon, germanium and other cubic channels", "design": {"channel": "Si", "host": "Zr", "guest": "P", "share": 0.1, "nitrogen": 0}, "what": "one cell of amorphous Zr₀.₉P₀.₁O₂.₀₅", "formula": "Zr31O72P4", "method": "Quenched from the melt with the learned potential PET-MAD, which also gave the vibrations, and relaxed with its cell in r²SCAN (our DFT code). The gap with vibrations is from one snapshot, so its difference from the gap at rest is noisy. A gap is at Γ. It passes over one filled level for every 20 anions, and up to as many empty ones that are spread over fewer than ten atoms. The optical permittivity is from r²SCAN in VASP.", "check_against_measurements": {"summary": "This method failed its check, against internal photoemission from one group on 12 channels and photoemission from seven groups on silicon. Between channels, a change in the insulator's conduction edge over the channel's valence edge was 0.68 eV off (root mean square), where 0.5 was allowed and predicting no change gives 0.70. A change of insulator was 0.69 eV off for electrons, against 0.64, and 0.87 for holes, against 0.92. Without silica, both were about twice as far off as predicting no change. Against internal photoemission, the conduction edges of insulators other than silica lay 0.5 eV too low on silicon, on average, and 0.5 eV too high on germanium. Barriers for holes were 0.7 eV too high on average, and Al₂O₃'s and HfO₂'s on silicon 0.9 to 2.3 eV too high. Nine of the alloy channels weren't compared, SiGe among them. The channel's gap, which the barrier for electrons subtracts, is unchecked, as are the density, the permittivity and the bonds.", "properties": {}}, "caveats": ["By our own rule, a cell is partly crystallised if its cations' strongest Bragg peak is over half a perfect crystal's. Glassy ones have 0.15 to 0.4 of it, and some lie between.", "The hybrid's gaps of these glasses can miss those of real films by about 2 eV either way. Silica's is 9.9 eV against a measured 8.9 (Afanas'ev and Stesmans, 2000)."], "quench_ps": 14.1, "partly_crystallised": false, "density_g_cm3": 4.648, "optical_permittivity_zz": 4.104, "gap_ev": {"r2scan": 4.224, "hse06": 5.322, "dielectric_dependent_pbe0": 6.03, "dielectric_dependent_pbe0_with_vibrations": 5.643}, "cations": {"P": {"anions_around": 4.0, "median_bond_angstrom": 1.536}, "Zr": {"anions_around": 6.548, "median_bond_angstrom": 2.134}}, "largest_force_left_ev_angstrom": 0.042, "structure_from_learned_potential": {"lattice_angstrom": [[11.407, 0.0, 0.0], [0.0, 11.407, 0.0], [0.0, 0.0, 11.407]], "sites_fractional": [["O", 0.3739, 0.7512, 0.1347], ["Zr", 0.9687, 0.2526, 0.8479], ["O", 0.6355, 0.3768, 0.84], ["O", 0.9622, 0.6536, 0.852], ["Zr", 0.7682, 0.8952, 0.5094], ["Zr", 0.248, 0.3326, 0.7511], ["Zr", 0.9, 0.3844, 0.4485], ["Zr", 0.2676, 0.0304, 0.3388], ["Zr", 0.1028, 0.8643, 0.6217], ["Zr", 0.13, 0.5443, 0.4839], ["O", 0.4388, 0.7579, 0.4044], ["O", 0.5563, 0.1229, 0.7989], ["O", 0.1851, 0.494, 0.8275], ["O", 0.4219, 0.8197, 0.9375], ["O", 0.9277, 0.0806, 0.9121], ["O", 0.3884, 0.0371, 0.4919], ["O", 0.2764, 0.2167, 0.6113], ["Zr", 0.704, 0.7838, 0.9819], ["O", 0.6336, 0.936, 0.8948], ["O", 0.8175, 0.9005, 0.0672], ["O", 0.5901, 0.1887, 0.5803], ["O", 0.87, 0.0956, 0.1566], ["O", 0.6698, 0.5571, 0.6732], ["Zr", 0.5209, 0.2669, 0.9035], ["O", 0.0762, 0.2758, 0.7005], ["O", 0.8559, 0.8736, 0.3274], ["O", 0.2856, 0.8644, 0.2901], ["O", 0.4587, 0.5744, 0.2683], ["O", 0.4511, 0.0235, 0.2788], ["O", 0.7843, 0.6401, 0.0188], ["O", 0.7545, 0.3504, 0.5547], ["O", 0.0646, 0.4127, 0.3673], ["Zr", 0.2491, 0.1853, 0.0126], ["Zr", 0.0327, 0.8531, 0.3547], ["Zr", 0.5682, 0.0742, 0.4238], ["O", 0.4391, 0.1135, 0.0241], ["O", 0.089, 0.669, 0.6155], ["O", 0.1445, 0.0568, 0.0084], ["O", 0.8962, 0.3101, 0.003], ["Zr", 0.7822, 0.1714, 0.5829], ["O", 0.8197, 0.2045, 0.7551], ["Zr", 0.0475, 0.538, 0.7279], ["O", 0.3326, 0.1752, 0.843], ["O", 0.1469, 0.2965, 0.9078], ["O", 0.6314, 0.9031, 0.3502], ["O", 0.0333, 0.527, 0.0487], ["O", 0.645, 0.1178, 0.2156], ["Zr", 0.4663, 0.4301, 0.3852], ["P", 0.7512, 0.4346, 0.2601], ["O", 0.4963, 0.6226, 0.012], ["O", 0.9703, 0.488, 0.5655], ["Zr", 0.2974, 0.6611, 0.2835], ["Zr", 0.4287, 0.1362, 0.6609], ["O", 0.85, 0.8451, 0.8558], ["O", 0.5139, 0.7154, 0.6564], ["Zr", 0.2085, 0.3331, 0.283], ["Zr", 0.7701, 0.0426, 0.8387], ["O", 0.7978, 0.3102, 0.2934], ["Zr", 0.9915, 0.9861, 0.0636], ["O", 0.0927, 0.0343, 0.6683], ["O", 0.2904, 0.1542, 0.1993], ["Zr", 0.4674, 0.471, 0.1147], ["Zr", 0.7458, 0.9618, 0.2148], ["O", 0.4991, 0.2396, 0.3712], ["O", 0.9419, 0.2168, 0.5053], ["O", 0.5677, 0.3147, 0.0859], ["Zr", 0.8821, 0.501, 0.9806], ["Zr", 0.4764, 0.1903, 0.1931], ["O", 0.7913, 0.0031, 0.6585], ["O", 0.4454, 0.322, 0.7316], ["P", 0.6413, 0.6865, 0.6918], ["O", 0.6111, 0.8464, 0.1316], ["O", 0.2647, 0.8231, 0.582], ["O", 0.0169, 0.8153, 0.9992], ["Zr", 0.468, 0.988, 0.8874], ["Zr", 0.61, 0.3912, 0.6642], ["O", 0.1284, 0.9741, 0.4491], ["P", 0.9719, 0.788, 0.8759], ["Zr", 0.1104, 0.1614, 0.561], ["Zr", 0.7689, 0.231, 0.1033], ["O", 0.9282, 0.4322, 0.818], ["O", 0.499, 0.4558, 0.5446], ["O", 0.1631, 0.3236, 0.1194], ["O", 0.1828, 0.1947, 0.3912], ["Zr", 0.4827, 0.8503, 0.2592], ["O", 0.6187, 0.4419, 0.2792], ["O", 0.7512, 0.0691, 0.4382], ["Zr", 0.1922, 0.475, 0.0074], ["O", 0.6963, 0.16, 0.9652], ["O", 0.8194, 0.5178, 0.3388], ["O", 0.9508, 0.8522, 0.5226], ["O", 0.1293, 0.689, 0.3603], ["P", 0.3896, 0.7082, 0.0043], ["O", 0.282, 0.6479, 0.9594], ["O", 0.7695, 0.4398, 0.127], ["O", 0.2842, 0.4923, 0.3898], ["O", 0.6553, 0.7139, 0.8205], ["O", 0.5852, 0.9473, 0.556], ["O", 0.3869, 0.353, 0.228], ["O", 0.725, 0.7546, 0.6095], ["Zr", 0.4324, 0.8471, 0.5682], ["O", 0.0618, 0.8363, 0.7912], ["O", 0.4048, 0.9675, 0.725], ["O", 0.1959, 0.4555, 0.6168], ["O", 0.0672, 0.9534, 0.2195], ["O", 0.272, 0.5369, 0.1565], ["O", 0.372, 0.3813, 0.9835]]}, "structure_after_r2scan": {"lattice_angstrom": [[11.38, 0.255, 0.194], [0.255, 10.983, -0.275], [0.194, -0.275, 11.747]], "sites_fractional": [["O", 0.3468, 0.7808, 0.1319], ["Zr", 0.9716, 0.2442, 0.8393], ["O", 0.6242, 0.3815, 0.8392], ["O", 0.9699, 0.6525, 0.8535], ["Zr", 0.7833, 0.8711, 0.5111], ["Zr", 0.2547, 0.3226, 0.7631], ["Zr", 0.9046, 0.3905, 0.4525], ["Zr", 0.2818, 0.0364, 0.3483], ["Zr", 0.103, 0.8686, 0.6374], ["Zr", 0.1426, 0.5457, 0.4954], ["O", 0.4076, 0.7802, 0.3853], ["O", 0.5711, 0.12, 0.7903], ["O", 0.1852, 0.4866, 0.839], ["O", 0.3796, 0.8306, 0.9287], ["O", 0.9247, 0.0768, 0.9082], ["O", 0.4053, 0.0317, 0.4897], ["O", 0.2784, 0.193, 0.6299], ["Zr", 0.7079, 0.7906, 0.9711], ["O", 0.6326, 0.9458, 0.8988], ["O", 0.8009, 0.8971, 0.0871], ["O", 0.6007, 0.1771, 0.5708], ["O", 0.8736, 0.1185, 0.1445], ["O", 0.6731, 0.5461, 0.6799], ["Zr", 0.5255, 0.265, 0.9066], ["O", 0.0756, 0.3011, 0.7013], ["O", 0.8649, 0.8378, 0.3508], ["O", 0.2166, 0.8777, 0.2857], ["O", 0.4754, 0.6188, 0.234], ["O", 0.4532, 0.0026, 0.2704], ["O", 0.752, 0.6213, 0.9949], ["O", 0.7584, 0.3457, 0.5552], ["O", 0.0731, 0.4177, 0.3732], ["Zr", 0.2559, 0.1856, 0.0185], ["Zr", 0.0467, 0.8638, 0.3649], ["Zr", 0.578, 0.0574, 0.4054], ["O", 0.4446, 0.1106, 0.0278], ["O", 0.093, 0.6685, 0.6318], ["O", 0.1526, 0.0515, 0.0315], ["O", 0.886, 0.311, 0.9955], ["Zr", 0.7937, 0.1621, 0.5746], ["O", 0.8239, 0.2027, 0.7451], ["Zr", 0.0518, 0.5208, 0.7294], ["O", 0.3485, 0.1491, 0.8495], ["O", 0.1453, 0.2675, 0.9026], ["O", 0.6509, 0.8919, 0.302], ["O", 0.025, 0.5345, 0.0602], ["O", 0.6516, 0.1219, 0.2234], ["Zr", 0.4692, 0.4146, 0.3961], ["P", 0.7531, 0.4425, 0.2784], ["O", 0.4414, 0.6179, 0.9944], ["O", 0.9765, 0.4906, 0.5693], ["Zr", 0.2886, 0.6902, 0.2829], ["Zr", 0.4464, 0.1298, 0.657], ["O", 0.8536, 0.8508, 0.8554], ["O", 0.5261, 0.7083, 0.6301], ["Zr", 0.2182, 0.3376, 0.2802], ["Zr", 0.7649, 0.0452, 0.8294], ["O", 0.8057, 0.3137, 0.3008], ["Zr", 0.9928, 0.9973, 0.0557], ["O", 0.0672, 0.0525, 0.6783], ["O", 0.2939, 0.1578, 0.2065], ["Zr", 0.4565, 0.4845, 0.1125], ["Zr", 0.8027, 0.9741, 0.241], ["O", 0.4889, 0.2292, 0.374], ["O", 0.9505, 0.2151, 0.4992], ["O", 0.5688, 0.3209, 0.0877], ["Zr", 0.8797, 0.4996, 0.9849], ["Zr", 0.4831, 0.1814, 0.1892], ["O", 0.7838, 0.9949, 0.6521], ["O", 0.4419, 0.3132, 0.7349], ["P", 0.6454, 0.6828, 0.6855], ["O", 0.5717, 0.812, 0.0777], ["O", 0.2653, 0.8296, 0.5859], ["O", 0.0074, 0.8163, 0.0015], ["Zr", 0.4628, 0.9831, 0.879], ["Zr", 0.6094, 0.3821, 0.6673], ["O", 0.1343, 0.9989, 0.4612], ["P", 0.9773, 0.7904, 0.8778], ["Zr", 0.1154, 0.1669, 0.564], ["Zr", 0.7581, 0.2451, 0.0995], ["O", 0.9268, 0.4311, 0.8248], ["O", 0.4986, 0.4426, 0.552], ["O", 0.1682, 0.3308, 0.1197], ["O", 0.2068, 0.2079, 0.4031], ["Zr", 0.5168, 0.815, 0.2321], ["O", 0.6207, 0.4496, 0.3092], ["O", 0.7651, 0.053, 0.4275], ["Zr", 0.1867, 0.4912, 0.0157], ["O", 0.6943, 0.1703, 0.9597], ["O", 0.8183, 0.5295, 0.3558], ["O", 0.9688, 0.858, 0.5308], ["O", 0.131, 0.6898, 0.3767], ["P", 0.3491, 0.7267, 0.0058], ["O", 0.2304, 0.6759, 0.981], ["O", 0.7678, 0.4515, 0.1485], ["O", 0.2978, 0.4991, 0.3902], ["O", 0.6418, 0.732, 0.8072], ["O", 0.6001, 0.9142, 0.5146], ["O", 0.3978, 0.3583, 0.2291], ["O", 0.7442, 0.7343, 0.6108], ["Zr", 0.4341, 0.8431, 0.5547], ["O", 0.0715, 0.8448, 0.8047], ["O", 0.4328, 0.9557, 0.7093], ["O", 0.2083, 0.4514, 0.6211], ["O", 0.995, 0.9567, 0.2268], ["O", 0.275, 0.5434, 0.162], ["O", 0.3631, 0.3694, 0.9835]]}, "run_times": ["r²SCAN and HSE06 on the channel's crystal in our DFT code (8 atoms): 26 s on 16 vCPUs (Intel Xeon).", "melt, quench and vibrations of the glass with PET-MAD, 6 runs (107 atoms): 3,050 to 3,135 s each on 4 vCPUs (AMD EPYC).", "r²SCAN relaxation of the glass in our DFT code, 6 runs (107 atoms): 244 to 1,217 s each on 16 vCPUs (AMD EPYC, Intel Xeon).", "levels of the glass in our DFT code, once with HSE06 and twice with dielectric-dependent PBE0, 6 runs (107 atoms): 232 to 484 s each on 16 vCPUs (AMD EPYC, Intel Xeon).", "melt and quench of the insulator on the channel with PET-MAD, 10 runs (217 atoms): 578 to 1,418 s each on 16 vCPUs (AMD EPYC, Intel Xeon).", "r²SCAN relaxation of the stack in our DFT code, 10 runs (217 atoms): 130 to 360 s each on 16 vCPUs (AMD EPYC, Intel Xeon)."]}